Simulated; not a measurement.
{"formula": "MgSn3Te4", "space_group": "P4/mmm", "property": "orbital make-up of the electronic states", "method": {"name": "r²SCAN+rVV10, with Löwdin's projections of the states", "program": "our DFT code", "known_error": "In our tests on 61 crystals, our DFT code and VASP agreed within 0.05 eV on a centre and 1 point on a share nine times in ten, but another choice of orbitals often changes a share by 10 to 60% of itself, and typically moves a centre by 0.1 eV, or by 0.3 for an early metal's d and 0.7 for a metal's p."}, "notes": ["Our DFT code projects the states on free atoms' orbitals, made orthogonal by Löwdin's method, and our own script averages over energy, so counts and shares are approximate.", "A shell's centre is the mean energy of the middle 80% of its filled states, over all its element's atoms, and its marks are the means around their 10% and 90% points. Its count includes its share of the bonds, so a formally empty shell has one too.", "Energies are from the Fermi level, and states are counted down to −17 eV. A shell may have gaps between its marks, so its centre is a mean and needn't be a level. Weight in a distant band can pull a mark far out, and the centre too.", "Densities of states are of both spins, and are converged to about 5%, except beside narrow peaks and in dips. Those at the Fermi level are averaged over about 0.1 eV, so beside a steep edge they take in its tail.", "These states are calculated without spin–orbit coupling, which would split Sn 5p and Te 5p."], "caution": "Some of these results are doubtful; see the notes after them.", "structure": {"cell": {"a": 4.432, "c": 12.427}, "sites": [["Mg", "1a", 0, 0, 0], ["Sn", "1b", 0, 0, 0.5], ["Sn", "2h", 0.5, 0.5, 0.2464], ["Te", "1c", 0.5, 0.5, 0], ["Te", "1d", 0.5, 0.5, 0.5], ["Te", "2g", 0, 0, 0.2389]], "relaxed_in": "r²SCAN+rVV10", "starting_structure": "a calculated one from the Alexandria database"}, "values": {"filled_shells": {"Sn 5s": {"electrons_per_atom": 1.9, "centre_eV": -6.72, "lower_mark_eV": -10.0, "upper_mark_eV": -1.4}, "Sn 5p": {"electrons_per_atom": 2.0, "centre_eV": null, "lower_mark_eV": null, "upper_mark_eV": -1.7}, "Te 5s": {"electrons_per_atom": 1.8, "centre_eV": -11.92, "lower_mark_eV": -12.7, "upper_mark_eV": -8.5}, "Te 5p": {"electrons_per_atom": 4.5, "centre_eV": -3.37, "lower_mark_eV": -6.4, "upper_mark_eV": -1.5}}, "states_at_the_fermi_level_per_eV_per_atom": 0.008, "mean_states_per_eV_per_atom_in_ranges_from_the_fermi_level": {"−1.5 to 0 eV": 0.25, "−0.3 to 0 eV": 0.005, "0 to 0.3 eV": 0.024, "0 to 1.5 eV": 0.47}, "shares_at_the_fermi_level_percent": {"Sn 5p": 33, "Te 5p": 7, "Te 5s": 6, "Sn 5s": 3, "the rest": 52}, "states_at_the_fermi_level_per_eV_per_atom_of_its_element": {"Sn 5s": 0.001, "Sn 5p": 0.007, "Te 5s": 0.001, "Te 5p": 0.001}}, "ground_state": {"method": "r²SCAN+rVV10", "program": "our DFT code", "energy_above_hull_meV_per_atom": 32, "magnetic_order": "none"}, "notes_on_the_results": {"notes": ["Part of Sn 5p lies far down, among the s bands, which pull its lower mark down to −11.6 eV, and can pull its centre too, which comes out at −4.51 eV, so neither is given as a value.", "Within 1.5 eV of the Fermi level the density of states, per eV and atom and averaged over about 0.1 eV, is highest (0.81) at +0.80 eV. Within 1.5 eV of the Fermi level it is lowest (0.003) at −0.10 eV.", "The rest of the states lies in shells that aren't named, such as most elements' outer s, or in no orbital, as between the atoms. At the Fermi level it is so large that the named shells are a poor description. Most metals' empty p shells aren't projected on, so their neighbours' counts and shares take in part of that weight."]}, "run_times": {"this_property": ["Our DFT code, r²SCAN+rVV10 single point with density of states (8 atoms, 192 k-points, 1,350-point k-mesh for the density of states): 17 s on 16 vCPUs (AMD EPYC)."]}}